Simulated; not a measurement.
{"title": "InCl(g) → InCl*, on AlAs(110)", "sort": "adsorption of a growth species", "process": "epitaxy on AlAs from the vapour, or its doping, pretreatment or contamination", "equation": "InCl(g) → InCl*", "surface": "AlAs(110): unreconstructed, and the face of cleavage rather than the usual one of growth. It is clean. In the equation, * marks a group on the surface.", "molecules": ["indium monochloride"], "series": [{"series": "adsorption of a growth species, as the reaction changes (crystal: AlAs; face: (110); cover: none)", "what_changes": "the reaction", "here": "InCl(g) → InCl*"}, {"series": "adsorption of a growth species, as the crystal changes (reaction: InCl(g) → InCl*; face: (110); cover: none)", "what_changes": "the crystal", "here": "AlAs"}, {"series": "adsorption of a growth species, as the face changes (reaction: InCl(g) → InCl*; crystal: AlAs; cover: none)", "what_changes": "the face", "here": "(110)"}], "method": {"slab": "The slab has 5 atomic layers, and was built at the bulk's r²SCAN+rVV10 lattice constants. Its lowest layer is held, as is the underside's ending of H. The top's reconstruction and cover were chosen, and weren't tested against others. For this record DFT relaxed all but the 24 held atoms of the slab's 72 (Al₃₀As₃₀H₁₂), in a periodic cell of 12.02 by 11.33 Å at 90° (1.36 nm²) that is 25 Å high. Any DFT that went into making the slab beforehand, as for its lattice constants, was done in our DFT code, another plane-wave PAW code.", "dft": "Plane-wave PAW DFT in VASP 6.6.1, with a cutoff of 500 eV, a 2×2 mesh of k-points shifted from Γ by 0.5 and 0.5 of a step, Gaussian smearing of 0.02 eV and a dipole correction. Each gas is one molecule in a box, at the same cutoff. The PAW datasets are VASP's Al, As_d, Cl_h, H_GW and In_d, whose projectors are applied in real space on slabs. Structures were converged on r²SCAN+rVV10's own forces, to 0.03 eV/Å unless a doubt says otherwise, by our optimiser, in which a learned potential only chooses the next point. Each energy is then a single point from a fresh start, with its total moment held at a whole number. Where a closed shell on a slab had orbitals that polarise easily, or a narrow gap, a start with opposed moments was tried too, and a triplet if that won, if the gap was narrow or, in r²SCAN+rVV10, if one atom had filled and empty levels close together. A molecule with a small gap was tried at other total moments. Other methods began from r²SCAN+rVV10's moments, and on a slab kept an open shell's total. The lowest state is given, and that search can miss a lower one. The values in HSE06-D3(BJ), rev-vdW-DF2 and RPBE are such single points on r²SCAN+rVV10's structures, and not those methods' own minima or saddles. RPBE has no dispersion term, so can put a state that dispersion binds, as it does a large adsorbed molecule, far too high. Short launches in RPBE start each run, seed its spins, and print the charges of r²SCAN+rVV10's orbitals, which they then hold still. Their energies and forces, of which VASP can warn, aren't used.", "search": "Where a state's sites or forms were searched, that was done with the potential PET-MAD (PET-MAD-S 1.6, learned from r²SCAN without spin), with D3(BJ) added. DFT relaxed the lowest few, and its lowest is given, passing over any that were seen to have split or swapped atoms. A lower form may exist."}, "known_errors": ["This sort of step hasn't been checked against measurements. Where 17 of our saddles' energies from the gas were set against experiments, mostly for small molecules on silicon and metals, r²SCAN+rVV10 was off by 0.38 eV on average (70% of their mean size), and too low in 16. On the same structures the error was 0.30 eV (55%) in rev-vdW-DF2, 0.28 eV (51%) in RPBE. These checks, and any counts of repeated searches, are from calculations in our DFT code, another code. On our DFT code's structures for 81 cases, VASP's barriers and energies differed from that code's by a mean 0.016 eV in r²SCAN+rVV10 (1.4% of their mean size), by 0.009 eV or less in HSE06-D3(BJ) and RPBE (under 1%), and by 0.031 eV in rev-vdW-DF2 (3%). In the 38 quickest of 64 cases that were repeated whole, r²SCAN+rVV10's values differed by a median 0.013 eV (1%). But three of those searches ended with another path or site, and had values up to fourfold, or 1.5 eV, apart.", "In our DFT code, a finer k-mesh moved barriers and reaction energies by under 0.01 eV on average (under 1%), and by 0.17 eV at most.", "Energies are electronic ones, extrapolated to no smearing, with no zero-point, thermal or entropy terms and no spin–orbit coupling. They hold for this slab and coverage, and the slab's size wasn't varied for this case."], "values": [{"quantity": "adsorption energy", "definition": "The energy with the molecule in the lowest place that was found, less that of the surface and the molecule apart, so it's negative where it binds. No path from the gas was calculated.", "eV": {"r²SCAN+rVV10": -2.0, "HSE06-D3(BJ)": -2.12, "rev-vdW-DF2": -1.74, "RPBE": -0.94}, "agreement": "The slab's 3 methods with dispersion agree on the sign, and span 0.38 eV, or 19% of r²SCAN+rVV10's value. RPBE, without dispersion, has the same sign as r²SCAN+rVV10."}], "notes": ["HSE06-D3(BJ)'s exact exchange is on VASP's coarser grid (PRECFOCK = Fast). "], "states": {"about": "All of these are r²SCAN+rVV10's, unless a key names another method. An atom's number is its place in the cell, and a bonded neighbour is any atom within about 1.3 times the sum of the covalent radii, which at a saddle can be a mere contact. A slab's gap and edges are those of the whole thin slab at its k-points, surface states and underside included, so they aren't the material's own. Those points omit Γ, so they can overstate even the slab's gap, and serve only to compare states. Where a molecule has no bound empty level, its LUMO is a state of its box. The dipole is the whole cell's, and is positive where its positive end is on top. Bader's charges are from VASP's smooth valence density, in basins that critic2 found, and in tests lay up to 0.23 e from those of our DFT code (about 6% of Si's, and 10% of H's). ", "each": [{"state": "the surface", "formula": "Al₃₀As₃₀H₁₂", "forms_relaxed_by_dft": 1, "gap_eV": {"r²SCAN+rVV10": 1.85, "HSE06-D3(BJ)": 2.2}, "band_edges_from_the_vacuum_eV": {"r²SCAN+rVV10": {"highest_filled": -5.81, "lowest_empty": -3.96}, "HSE06-D3(BJ)": {"highest_filled": -6.0, "lowest_empty": -3.8}}, "dipole_e_Å": 0.06}, {"state": "InCl in the gas", "formula": "InCl", "bonded_neighbours_Å": {"In1": "Cl2 2.42", "Cl2": "In1 2.42"}, "bader_charges_e": {"In1": 0.67, "Cl2": -0.67}, "homo_lumo_gap_eV": {"r²SCAN+rVV10": 4.28, "HSE06-D3(BJ)": 4.71}}, {"state": "InCl on the surface", "formula": "Al₃₀InAs₃₀H₁₂Cl", "forms_relaxed_by_dft": 2, "bonded_neighbours_Å": {"In73": "Cl74 2.78, As11 2.83, Al9 2.95", "Cl74": "Al8 2.24, In73 2.78"}, "bader_charges_e": {"In73": 0.55, "Cl74": -0.79}, "gap_eV": {"r²SCAN+rVV10": 1.81, "HSE06-D3(BJ)": 2.16}, "band_edges_from_the_vacuum_eV": {"r²SCAN+rVV10": {"highest_filled": -5.6, "lowest_empty": -3.79}, "HSE06-D3(BJ)": {"highest_filled": -5.77, "lowest_empty": -3.61}}, "dipole_e_Å": 0.18, "positions_Å": "Al8 4.02 5.41 15.23; Al9 8.00 5.20 14.97; As11 6.03 9.78 15.35; In73 6.88 7.38 16.60; Cl74 4.20 6.78 16.99"}]}, "run_times": ["relaxations with the learned potential PET-MAD and D3(BJ) (74 atoms): 76 s on 8 vCPUs (Intel Xeon).", "r²SCAN+rVV10 relaxation in VASP, with the learned potential PET-MAD choosing the steps, 3 runs (72 to 74 atoms): 535 to 1,020 s each on 32 vCPUs (AMD EPYC, Intel Xeon).", "r²SCAN+rVV10 single point in VASP, after a rough start in RPBE, 3 runs (72 to 74 atoms): 297 to 1,029 s each on 32 vCPUs (AMD EPYC).", "rev-vdW-DF2 single point in VASP, after a rough start in RPBE, 2 runs (72 to 74 atoms): 549 to 620 s each on 32 vCPUs (AMD EPYC).", "RPBE single point in VASP, after a rough start in RPBE, 2 runs (72 to 74 atoms): 380 to 545 s each on 32 vCPUs (AMD EPYC, Intel Xeon).", "HSE06-D3(BJ) single point in VASP, after a rough start in RPBE, 2 runs (72 to 74 atoms): 2,105 to 3,199 s each on 32 vCPUs (AMD EPYC).", "r²SCAN+rVV10 relaxation of a molecule in VASP, with the learned potential PET-MAD choosing the steps (2 atoms): 108 s on 8 vCPUs (AMD EPYC).", "r²SCAN+rVV10 single point of a molecule in VASP, after a rough start in RPBE (2 atoms): 108 s on 8 vCPUs (Intel Xeon).", "rev-vdW-DF2 single point of a molecule in VASP, after a rough start in RPBE (2 atoms): 122 s on 8 vCPUs (AMD EPYC).", "RPBE single point of a molecule in VASP, after a rough start in RPBE (2 atoms): 47 s on 8 vCPUs (AMD EPYC).", "HSE06-D3(BJ) single point of a molecule in VASP, after a rough start in RPBE (2 atoms): 26 s on 8 vCPUs (AMD EPYC)."]}